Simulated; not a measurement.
{"title": "Mg(C₅H₅)₂(g) + H* → MgC₅H₅* + C₅H₆(g), at a surface In atom on H-covered InN(0001)", "sort": "exchange with a surface group", "process": "epitaxy on InN from the vapour, or its doping, pretreatment or contamination", "equation": "Mg(C₅H₅)₂(g) + H* → MgC₅H₅* + C₅H₆(g)", "surface": "H-covered InN(0001): the face that ends in In. Three top atoms in four bear H. The site is a surface In atom. In the equation, * marks a group on the surface.", "molecules": ["magnesocene"], "series": [{"series": "exchange with a surface group, as the reaction changes (crystal: InN; face: (0001); cover of the other sites: H; at a surface In atom, with one top atom in four uncovered)", "what_changes": "the reaction", "here": "Mg(C₅H₅)₂(g) + H* → MgC₅H₅* + C₅H₆(g)"}, {"series": "exchange with a surface group, as the crystal changes (reaction: Mg(C₅H₅)₂(g) + H* → MgC₅H₅* + C₅H₆(g); face: (0001); cover of the other sites: H)", "what_changes": "the crystal", "here": "InN, at a surface In atom, with one top atom in four uncovered"}, {"series": "exchange with a surface group, as the face changes (reaction: Mg(C₅H₅)₂(g) + H* → MgC₅H₅* + C₅H₆(g); crystal: InN; cover of the other sites: H)", "what_changes": "the face", "here": "(0001), at a surface In atom, with one top atom in four uncovered"}], "method": {"slab": "The slab has 8 atomic layers, and was built at the bulk's r²SCAN+rVV10 lattice constants. Its lowest two layers are held, as is the underside's ending of H on three dangling bonds in four and BF₃ on the fourth. The top's reconstruction and cover were chosen, and weren't tested against others. For this record DFT relaxed all but the 45 held atoms of the slab's 126 (In₄₈B₃N₄₈H₁₈F₉), in a periodic cell of 12.25 by 12.25 Å at 120° (1.30 nm²) that is 32.5 Å high.", "dft": "Plane-wave PAW DFT in our DFT code, with a cutoff of 570 eV (around which the plane waves fade out), a 2×2 mesh of k-points shifted from Γ by 0.5 and 0.5 of a step, Gaussian smearing of 0.02 eV and a dipole correction. Each gas is one molecule in a box, at the same cutoff. Structures were converged on r²SCAN+rVV10's own forces, to 0.03 eV/Å unless a doubt says otherwise, by our optimiser, in which a learned potential only chooses the next point. Each energy is then a single point with a search for lower electronic states, magnetic ones included. The values in HSE06-D3(BJ), rev-vdW-DF2 and RPBE are such single points on r²SCAN+rVV10's structures, and not those methods' own minima or saddles. RPBE has no dispersion term, so can put a state that dispersion binds, as it does a large adsorbed molecule, far too high.", "search": "Paths were searched with the potential PET-MAD (PET-MAD-S 1.6, learned from r²SCAN without spin), with D3(BJ) added. From 1 choice of reacting atoms it relaxed 112 poses with the bonds half made, tried to climb from 22 of them to saddles, and drove the bonds from 10 other starts, and found 19 paths, repeats included. 6 of the lowest paths were then tried in DFT. The record gives one that runs downhill from the gas if there is one, and otherwise the lowest, preferring those without side reactions. Each saddle has a negative curvature in DFT, and was followed down on both sides. A lower path, or another reaction altogether, may exist. Any barrier between the gas and the path's start wasn't searched for in DFT.", "zero_point_terms": "They are harmonic, from the vibrations of 16 atoms at and around the reacting bonds, with all the others held. Each is for r²SCAN+rVV10's own states, and needn't suit a method whose value is between others. None is given for a value whose free molecule isn't wholly among those atoms.", "warnings": "The optimiser's points go through the program's interface for dynamics, which can warn of a trajectory's energy whenever the search jumps to an unrelated structure. A real change of electronic state at a given structure shows against its single point, and is then listed as a doubt."}, "known_errors": ["This sort of step hasn't been checked against measurements. Where 17 of our saddles' energies from the gas were set against experiments, mostly for small molecules on silicon and metals, r²SCAN+rVV10 was off by 0.38 eV on average (70% of their mean size), and too low in 16. On the same structures the error was 0.30 eV (55%) in rev-vdW-DF2, 0.28 eV (51%) in RPBE.", "In 94 random steps of this kind, a second search with two to four times the tries found a path more than 0.1 eV lower, or one with no barrier, in 6, where barriers averaged 1.0 eV. Six slower ones hadn't ended, and neither search can find a mechanism that wasn't among its routes.", "On our structures, mostly of non-metals, VASP's single points repeated 133 of r²SCAN+rVV10's barriers to 0.008 eV on average (1% of their mean size), and 159 reaction energies to 0.012 eV (1%). A finer k-mesh moved such values by under 0.01 eV on average (under 1%), and by 0.17 eV at most.", "Energies are electronic ones, extrapolated to no smearing, with no zero-point, thermal or entropy terms and no spin–orbit coupling. They hold for this slab and coverage, and the slab's size wasn't varied for this case."], "reacting_bonds": {"site_and_mechanism": "the molecule's C atom bonds to the surface group's H atom, and the rest of the molecule stays on the surface", "bonds_to_form": ["C128–H125"], "bonds_to_break": ["Mg127–C128", "In6–H125"], "pairs_that_the_search_drew_together": ["Mg127–In6"], "bonds_free_to_break_or_stay": ["Mg127–C129", "Mg127–C130", "Mg127–C131", "Mg127–C132"]}, "outcome": "Three saddles were found on the path.", "values": [{"quantity": "barrier", "definition": "The energy of saddle 3 less that of intermediate 3. It's the path's largest rise from a minimum to a later saddle. In RPBE, another of the path's saddles or minima gives a larger value, which is the one given.", "eV": {"r²SCAN+rVV10": 1.27, "HSE06-D3(BJ)": 1.37, "rev-vdW-DF2": 1.1, "RPBE": 1.52}, "agreement": "The slab's 3 methods with dispersion span 0.27 eV, or 21% of r²SCAN+rVV10's value.", "zero_point_term_to_add_eV": {"r²SCAN+rVV10": -0.06}}, {"quantity": "saddle's energy from the gas", "definition": "The energy of saddle 3 less that of the reactants apart. It's negative where the saddle lies below the gas's level.", "eV": {"r²SCAN+rVV10": 0.09, "HSE06-D3(BJ)": -0.19, "rev-vdW-DF2": 0.12, "RPBE": 1.63}, "agreement": "The slab's 3 methods with dispersion disagree on the sign, and span 0.31 eV. RPBE, without dispersion, has the same sign as r²SCAN+rVV10."}, {"quantity": "reverse barrier, out of an earlier well", "definition": "The energy of saddle 1 less that of intermediate 3. It's the largest such rise on the way back from the path's end. In RPBE, another of the path's saddles or minima gives a larger value, which is the one given. Intermediate 3 comes before the step's own change is complete, and from the path's end back to it the largest rise is only 0.61 eV in r²SCAN+rVV10.", "eV": {"r²SCAN+rVV10": 0.79, "HSE06-D3(BJ)": 1.01, "rev-vdW-DF2": 0.73, "RPBE": 0.99}, "agreement": "The slab's 3 methods with dispersion span 0.28 eV, or 35% of r²SCAN+rVV10's value.", "zero_point_term_to_add_eV": {"r²SCAN+rVV10": -0.04}}, {"quantity": "largest rise", "definition": "Each method's own largest rise from one state to a later one, between the reactants and the products, among the states that it calculated. In r²SCAN+rVV10 it's from intermediate 3 to saddle 3.", "eV": {"r²SCAN+rVV10": 1.27, "HSE06-D3(BJ)": 1.37, "rev-vdW-DF2": 1.1, "RPBE": 1.63}, "agreement": "The slab's 3 methods with dispersion span 0.27 eV, or 21% of r²SCAN+rVV10's value.", "zero_point_term_to_add_eV": {"r²SCAN+rVV10": -0.06}}, {"quantity": "adsorption energy", "definition": "The energy of the path's start less that of the reactants apart. It's negative where the gas binds, before it reacts. Only places near the reacting sites were searched.", "eV": {"r²SCAN+rVV10": -1.12, "HSE06-D3(BJ)": -1.27, "rev-vdW-DF2": -0.92, "RPBE": 0.11}, "agreement": "The slab's 3 methods with dispersion agree on the sign, and span 0.35 eV, or 31% of r²SCAN+rVV10's value. RPBE, without dispersion, has the opposite sign to r²SCAN+rVV10."}, {"quantity": "reaction energy", "definition": "The energy of the products apart less that of the reactants apart. It's negative where the step releases energy. The surface after was relaxed from this path's end, and may not be in its lowest form.", "eV": {"r²SCAN+rVV10": 0.06, "HSE06-D3(BJ)": -0.23, "rev-vdW-DF2": -0.05, "RPBE": 0.49}, "agreement": "The slab's 3 methods with dispersion disagree on the sign, and span 0.29 eV. RPBE, without dispersion, has the same sign as r²SCAN+rVV10."}, {"quantity": "reaction energy before anything leaves", "definition": "The energy of the path's end less that of the reactants apart.", "eV": {"r²SCAN+rVV10": -0.53, "HSE06-D3(BJ)": -0.86, "rev-vdW-DF2": -0.54, "RPBE": 0.64}, "agreement": "The slab's 3 methods with dispersion agree on the sign, and span 0.33 eV, or 62% of r²SCAN+rVV10's value. RPBE, without dispersion, has the opposite sign to r²SCAN+rVV10."}, {"quantity": "desorption energy of what leaves", "definition": "The energy of the products apart less that of the path's end. It includes the surface's relaxation afterwards, and no barrier to it was searched for.", "eV": {"r²SCAN+rVV10": 0.58, "HSE06-D3(BJ)": 0.63, "rev-vdW-DF2": 0.49, "RPBE": -0.14}, "agreement": "The slab's 3 methods with dispersion agree on the sign, and span 0.14 eV, or 24% of r²SCAN+rVV10's value. RPBE, without dispersion, has the opposite sign to r²SCAN+rVV10.", "zero_point_term_to_add_eV": {"r²SCAN+rVV10": -0.04}}], "rate_constants": {"about": "log₁₀ of rates in s⁻¹ over one saddle at one site, by harmonic transition-state theory. Each takes its method's energies, and r²SCAN+rVV10's quantum vibrations of the atoms that the zero-point terms cover, with those under 50 cm⁻¹ raised to that. The spread is that of the methods with dispersion. It isn't the whole error, since tunnelling, other paths, anharmonic motion and the other atoms' entropy are left out. None is given where a barrier is too low for the theory, or from a molecule that the method binds by under 3kT. They haven't been checked against measurements, and aren't rates of growth or etching.", "tables": [{"of": "From intermediate 3 over saddle 3. In RPBE another saddle or minimum gives a larger rise, so there the step is probably slower.", "rates": [{"celsius": 400, "log10_per_second": {"r²SCAN+rVV10": 4.2, "HSE06-D3(BJ)": 3.4, "rev-vdW-DF2": 5.5, "RPBE": null}, "spread_in_decades": 2.1}, {"celsius": 550, "log10_per_second": {"r²SCAN+rVV10": 5.9, "HSE06-D3(BJ)": 5.3, "rev-vdW-DF2": 6.9, "RPBE": null}, "spread_in_decades": 1.6}, {"celsius": 700, "log10_per_second": {"r²SCAN+rVV10": 7.1, "HSE06-D3(BJ)": 6.5, "rev-vdW-DF2": 8.0, "RPBE": null}, "spread_in_decades": 1.5}]}, {"of": "Backwards from intermediate 3 over saddle 1. In RPBE another saddle or minimum gives a larger rise, so there the step is probably slower.", "rates": [{"celsius": 400, "log10_per_second": {"r²SCAN+rVV10": 7.3, "HSE06-D3(BJ)": 5.7, "rev-vdW-DF2": 7.8, "RPBE": null}, "spread_in_decades": 2.1}, {"celsius": 550, "log10_per_second": {"r²SCAN+rVV10": 8.4, "HSE06-D3(BJ)": 7.0, "rev-vdW-DF2": 8.8, "RPBE": null}, "spread_in_decades": 1.8}, {"celsius": 700, "log10_per_second": {"r²SCAN+rVV10": 9.1, "HSE06-D3(BJ)": 8.0, "rev-vdW-DF2": 9.4, "RPBE": null}, "spread_in_decades": 1.4}]}]}, "notes": ["Where two minima follow each other on the path, the saddle between them wasn't located. They can differ in conformation or in bonding."], "states": {"about": "All of these are r²SCAN+rVV10's, unless a key names another method. An atom's number is its place in the cell, and a bonded neighbour is any atom within about 1.3 times the sum of the covalent radii, which at a saddle can be a mere contact. Energies count from the surface before the step, with any arriving gas far away. An imaginary wavenumber is from DFT's curvature along a direction that the optimiser's model gave, so its size is a lower limit. Stiff vibrations are the harmonic ones above 1300 cm⁻¹, of the atoms around the reacting bonds alone. A slab's gap and edges are those of the whole thin slab at its k-points, surface states and underside included, so they aren't the material's own. Those points omit Γ, so they can overstate even the slab's gap, and serve only to compare states. Where a molecule has no bound empty level, its LUMO is a state of its box. The dipole is the whole cell's, and is positive where its positive end is on top.", "in_order": [{"state": "the surface before the step", "is": "a minimum", "lengths_Å": {"In6–H125": 1.73}, "stiff_vibrations_per_cm": [1778], "bonded_neighbours_Å": {"In6": "H125 1.73, N17 2.18, N16 2.20, N20 2.20", "H125": "In6 1.73"}, "bader_charges_e": {"In6": 1.39, "H125": -0.34}, "gap_eV": {"r²SCAN+rVV10": 1.37, "HSE06-D3(BJ)": 1.99}, "band_edges_from_the_vacuum_eV": {"r²SCAN+rVV10": {"highest_filled": -6.63, "lowest_empty": -5.27}, "HSE06-D3(BJ)": {"highest_filled": -7.07, "lowest_empty": -5.08}}, "dipole_e_Å": 0.76}, {"state": "the arriving gas", "is": "a molecule of MgC₁₀H₁₀", "lengths_Å": {"Mg127–C128": 2.32, "Mg127–C129": 2.32, "Mg127–C130": 2.32, "Mg127–C131": 2.32, "Mg127–C132": 2.32}, "bonded_neighbours_Å": {"Mg127": "10 C at 2.32 to 2.32", "C128": "H133 1.08, C129 1.42, C132 1.42, Mg127 2.32", "C129": "H134 1.08, C128 1.42, C130 1.42, Mg127 2.32", "C130": "H135 1.08, C131 1.42, C129 1.42, Mg127 2.32", "C131": "H136 1.08, C132 1.42, C130 1.42, Mg127 2.32", "C132": "H137 1.08, C131 1.42, C128 1.42, Mg127 2.32"}, "bader_charges_e": {"Mg127": 1.71, "C128": -0.2, "C129": -0.2, "C130": -0.2, "C131": -0.2, "C132": -0.2}, "homo_lumo_gap_eV": {"r²SCAN+rVV10": 5.24, "HSE06-D3(BJ)": 5.38}}, {"state": "the path's start", "is": "a minimum", "energy_eV": -1.12, "lengths_Å": {"C128–H125": 4.15, "Mg127–C128": 2.33, "In6–H125": 1.75, "Mg127–In6": 5.61, "Mg127–C129": 2.35, "Mg127–C130": 2.36, "Mg127–C131": 2.35, "Mg127–C132": 2.36}, "bonded_neighbours_Å": {"In6": "H125 1.75, N17 2.18, N16 2.19, N20 2.19", "H125": "In6 1.75", "Mg127": "10 C at 2.29 to 2.36", "C128": "H133 1.08, C129 1.40, C132 1.44, Mg127 2.33", "C129": "H134 1.08, C128 1.40, C130 1.43, Mg127 2.35", "C130": "H135 1.08, C131 1.40, C129 1.43, Mg127 2.36", "C131": "H136 1.08, C130 1.40, C132 1.44, Mg127 2.35", "C132": "H137 1.09, C131 1.44, C128 1.44, Mg127 2.36, In10 2.51"}, "bader_charges_e": {"In6": 1.41, "H125": -0.38, "Mg127": 1.71, "C128": -0.22, "C129": -0.17, "C130": -0.17, "C131": -0.2, "C132": -0.35, "sum over the atoms from the gas": 0.12}, "gap_eV": {"r²SCAN+rVV10": 1.38, "HSE06-D3(BJ)": 2.01}, "dipole_e_Å": 1.49, "other_bonds_since_the_reactants": "In10–C132 formed"}, {"state": "saddle 1", "is": "a saddle", "energy_eV": -0.4, "lengths_Å": {"C128–H125": 3.25, "Mg127–C128": 2.66, "In6–H125": 1.76, "Mg127–In6": 3.75, "Mg127–C129": 2.42, "Mg127–C130": 2.29, "Mg127–C131": 2.41, "Mg127–C132": 2.65}, "angles_deg": {"Mg127–C128–H125": 38, "In6–H125–C128": 117}, "imaginary_wavenumber_per_cm": 84, "bonded_neighbours_Å": {"In6": "H125 1.76, N17 2.16, N20 2.17, N16 2.18", "H125": "In6 1.76, Mg127 2.01", "Mg127": "H125 2.01, 10 C at 2.29 to 2.66", "C128": "H133 1.09, C132 1.41, C129 1.41, Mg127 2.66", "C129": "H134 1.08, C128 1.41, C130 1.42, Mg127 2.42", "C130": "H135 1.08, C129 1.42, C131 1.42, Mg127 2.29", "C131": "H136 1.08, C132 1.41, C130 1.42, Mg127 2.41", "C132": "H137 1.08, C128 1.41, C131 1.41, Mg127 2.65"}, "bader_charges_e": {"In6": 1.46, "H125": -0.51, "Mg127": 1.72, "C128": -0.18, "C129": -0.18, "C130": -0.19, "C131": -0.18, "C132": -0.17}, "gap_eV": {"r²SCAN+rVV10": 0.34, "HSE06-D3(BJ)": 0.79}, "dipole_e_Å": 0.8}, {"state": "intermediate 1", "is": "a minimum", "energy_eV": -1.03, "lengths_Å": {"C128–H125": 3.61, "Mg127–C128": 3.77, "In6–H125": 1.8, "Mg127–In6": 3.61, "Mg127–C129": 3.28, "Mg127–C130": 2.36, "Mg127–C131": 2.38, "Mg127–C132": 3.3}, "other_bonds_since_the_reactants": "In10–C128 and H125–Mg127 formed"}, {"state": "intermediate 2", "is": "a minimum", "energy_eV": -1.03, "lengths_Å": {"C128–H125": 3.6, "Mg127–C128": 3.77, "In6–H125": 1.8, "Mg127–In6": 3.61, "Mg127–C129": 3.28, "Mg127–C130": 2.37, "Mg127–C131": 2.37, "Mg127–C132": 3.29}, "other_bonds_since_the_reactants": "In10–C128 and H125–Mg127 formed"}, {"state": "saddle 2", "is": "a saddle", "energy_eV": -0.68, "lengths_Å": {"C128–H125": 3.79, "Mg127–C128": 3.8, "In6–H125": 1.79, "Mg127–In6": 3.5, "Mg127–C129": 3.3, "Mg127–C130": 2.35, "Mg127–C131": 2.39, "Mg127–C132": 3.33}, "angles_deg": {"Mg127–C128–H125": 26, "In6–H125–C128": 101}, "imaginary_wavenumber_per_cm": 52, "bonded_neighbours_Å": {"In6": "H125 1.79, N17 2.14, N20 2.14, N16 2.15", "H125": "Mg127 1.73, In6 1.79", "Mg127": "H125 1.73, C140 2.25, C141 2.26, C130 2.35, C131 2.39", "C128": "H133 1.09, C129 1.44, C132 1.44, In10 2.44", "C129": "H134 1.08, C130 1.39, C128 1.44", "C130": "H135 1.09, C129 1.39, C131 1.45, Mg127 2.35", "C131": "H136 1.09, C132 1.38, C130 1.45, Mg127 2.39", "C132": "H137 1.08, C131 1.38, C128 1.44"}, "bader_charges_e": {"In6": 1.5, "H125": -0.62, "Mg127": 1.67, "C128": -0.27, "C129": -0.04, "C130": -0.27, "C131": -0.24, "C132": -0.04}, "gap_eV": {"r²SCAN+rVV10": 1.38, "HSE06-D3(BJ)": 1.94}, "dipole_e_Å": 1.47, "other_bonds_since_the_reactants": "In10–C128 and H125–Mg127 formed, and Mg127–C138, Mg127–C139 and Mg127–C142 parted"}, {"state": "intermediate 3", "is": "a minimum", "energy_eV": -1.19, "lengths_Å": {"C128–H125": 3.73, "Mg127–C128": 3.91, "In6–H125": 1.8, "Mg127–In6": 3.16, "Mg127–C129": 3.05, "Mg127–C130": 2.39, "Mg127–C131": 3.11, "Mg127–C132": 3.93}, "bonded_neighbours_Å": {"In6": "H125 1.80, N17 2.13, N20 2.16, N16 2.16", "H125": "In6 1.80, Mg127 1.83", "Mg127": "H125 1.83, H121 2.00, H119 2.00, C130 2.39, C140 2.39", "C128": "H133 1.09, C129 1.43, C132 1.45, In10 2.39", "C129": "H134 1.08, C130 1.40, C128 1.43", "C130": "H135 1.09, C129 1.40, C131 1.44, Mg127 2.39", "C131": "H136 1.08, C132 1.37, C130 1.44", "C132": "H137 1.08, C131 1.37, C128 1.45"}, "bader_charges_e": {"In6": 1.46, "H125": -0.55, "Mg127": 1.68, "C128": -0.28, "C129": -0.06, "C130": -0.29, "C131": -0.05, "C132": -0.06}, "gap_eV": {"r²SCAN+rVV10": 1.27, "HSE06-D3(BJ)": 1.84}, "dipole_e_Å": 1.44, "other_bonds_since_the_reactants": "In1–C138, In10–C128, H119–Mg127, H121–Mg127 and H125–Mg127 formed, and Mg127–C138, Mg127–C139, Mg127–C141 and Mg127–C142 parted"}, {"state": "saddle 3", "is": "a saddle", "energy_eV": 0.09, "lengths_Å": {"C128–H125": 1.51, "Mg127–C128": 3.05, "In6–H125": 2.08, "Mg127–In6": 2.91, "Mg127–C129": 2.92, "Mg127–C130": 2.44, "Mg127–C131": 2.41, "Mg127–C132": 2.84}, "angles_deg": {"Mg127–C128–H125": 43, "In6–H125–C128": 162}, "imaginary_wavenumber_per_cm": 922, "bonded_neighbours_Å": {"In6": "H125 2.08, N17 2.18, N16 2.21, N20 2.22, Mg127 2.91", "H125": "In6 2.08", "Mg127": "H119 2.12, C140 2.30, C131 2.41, C130 2.44, In6 2.91", "C128": "H133 1.08, C129 1.43, C132 1.44", "C129": "H134 1.08, C130 1.39, C128 1.43", "C130": "H135 1.08, C129 1.39, C131 1.45, Mg127 2.44", "C131": "H136 1.08, C132 1.38, C130 1.45, Mg127 2.41", "C132": "H137 1.08, C131 1.38, C128 1.44"}, "bader_charges_e": {"In6": 0.95, "H125": -0.14, "Mg127": 1.62, "C128": -0.12, "C129": -0.06, "C130": -0.23, "C131": -0.21, "C132": -0.06}, "gap_eV": {"r²SCAN+rVV10": 0.86, "HSE06-D3(BJ)": 1.27}, "dipole_e_Å": 1.46, "other_bonds_since_the_reactants": "In1–C138 and H119–Mg127 formed, and Mg127–C138, Mg127–C139 and Mg127–C142 parted"}, {"state": "the path's end", "is": "a minimum", "energy_eV": -0.53, "lengths_Å": {"C128–H125": 1.1, "Mg127–C128": 3.38, "In6–H125": 4.13, "Mg127–In6": 2.77, "Mg127–C129": 2.6, "Mg127–C130": 2.71, "Mg127–C131": 3.48, "Mg127–C132": 3.8}, "bonded_neighbours_Å": {"In6": "N17 2.19, N20 2.25, N16 2.26, Mg127 2.77", "H125": "C128 1.10", "Mg127": "H119 2.01, C140 2.25, C141 2.57, C129 2.60, C130 2.71, In6 2.77", "C128": "H125 1.10, H133 1.10, C132 1.49, C129 1.50", "C129": "H134 1.08, C130 1.36, C128 1.50, Mg127 2.60", "C130": "H135 1.08, C129 1.36, C131 1.46, Mg127 2.71", "C131": "H136 1.08, C132 1.35, C130 1.46", "C132": "H137 1.08, C131 1.35, C128 1.49"}, "bader_charges_e": {"In6": 0.57, "H125": 0.06, "Mg127": 1.59, "C128": 0.0, "C129": -0.17, "C130": -0.13, "C131": -0.03, "C132": -0.04}, "gap_eV": {"r²SCAN+rVV10": 0.7, "HSE06-D3(BJ)": 1.06}, "dipole_e_Å": 1.91, "other_bonds_since_the_reactants": "In1–C138 and H119–Mg127 formed, and Mg127–C138 and Mg127–C142 parted"}, {"state": "the surface after the step", "is": "a minimum", "lengths_Å": {"Mg127–In6": 2.77}, "bonded_neighbours_Å": {"In6": "N17 2.21, N20 2.23, N16 2.29, Mg127 2.77", "Mg127": "H119 2.02, C140 2.28, C139 2.35, C141 2.37, C138 2.46, C142 2.50, In6 2.77, In1 3.42"}, "bader_charges_e": {"In6": 0.55, "Mg127": 1.59}, "gap_eV": {"r²SCAN+rVV10": 0.66, "HSE06-D3(BJ)": 1.02}, "band_edges_from_the_vacuum_eV": {"r²SCAN+rVV10": {"highest_filled": -5.11, "lowest_empty": -4.45}, "HSE06-D3(BJ)": {"highest_filled": -5.35, "lowest_empty": -4.32}}, "dipole_e_Å": 1.34, "other_bonds_since_the_reactants": "In1–Mg127 and H119–Mg127 formed"}, {"state": "the leaving gas", "is": "a molecule of C₅H₆", "lengths_Å": {"C128–H125": 1.1}, "bonded_neighbours_Å": {"H125": "C128 1.10", "C128": "H125 1.10, H133 1.10, C132 1.50, C129 1.50", "C129": "H134 1.08, C130 1.35, C128 1.50", "C130": "H135 1.08, C129 1.35, C131 1.46", "C131": "H136 1.08, C132 1.35, C130 1.46", "C132": "H137 1.08, C131 1.35, C128 1.50"}, "bader_charges_e": {"H125": 0.03, "C128": 0.02, "C129": -0.05, "C130": -0.04, "C131": -0.04, "C132": -0.05}, "homo_lumo_gap_eV": {"r²SCAN+rVV10": 4.15, "HSE06-D3(BJ)": 5.0}}]}, "structures": {"about": "Positions in Å of the reacting groups and the atoms that hold them, with the vacuum along +z. The slab is periodic in its plane, so two bonded atoms may be printed a cell apart. The minima and saddles are r²SCAN+rVV10's.", "the path's start": "In1 4.08 -0.01 16.86; In6 4.07 3.51 17.35; In10 4.08 7.07 17.20; N16 5.14 1.79 16.54; N17 2.04 3.54 16.56; N20 5.11 5.29 16.59; H119 7.12 1.81 19.12; H125 4.09 3.44 19.10; Mg127 4.21 6.63 22.02; C128 5.22 7.32 20.03; C129 4.84 8.48 20.71; C130 3.41 8.49 20.81; C131 2.91 7.34 20.19; C132 4.03 6.60 19.67; H133 6.23 7.00 19.84; H134 5.50 9.26 21.05; H135 2.81 9.28 21.24; H136 1.88 7.05 20.10; H137 4.00 5.54 19.41; C138 4.73 4.54 22.81; C139 5.59 5.47 23.44; C140 4.79 6.35 24.22; C141 3.43 5.96 24.07; C142 3.40 4.84 23.20; H143 5.03 3.74 22.15; H144 6.67 5.50 23.35; H145 5.15 7.16 24.84; H146 2.58 6.42 24.55; H147 2.51 4.30 22.90", "saddle 1": "In1 4.08 0.00 16.90; In6 4.06 3.58 17.30; In10 4.09 7.05 17.03; N16 5.12 1.81 16.60; N17 2.03 3.54 16.56; N20 5.16 5.30 16.53; H119 7.17 1.81 19.13; H125 4.03 3.89 19.04; Mg127 4.30 4.46 20.94; C128 4.77 6.90 20.02; C129 5.26 6.65 21.32; C130 4.14 6.40 22.15; C131 2.97 6.44 21.35; C132 3.37 6.77 20.03; H133 5.41 7.24 19.21; H134 6.29 6.71 21.63; H135 4.17 6.22 23.21; H136 1.96 6.30 21.69; H137 2.66 6.96 19.23; C138 4.62 2.10 20.93; C139 5.68 2.67 21.67; C140 5.11 3.26 22.83; C141 3.71 3.07 22.79; C142 3.40 2.35 21.60; H143 4.73 1.55 20.00; H144 6.73 2.62 21.43; H145 5.66 3.78 23.61; H146 3.00 3.41 23.52; H147 2.42 2.03 21.29", "saddle 2": "In1 4.08 0.03 17.09; In6 4.07 3.54 17.08; In10 4.09 7.04 17.32; N16 5.16 1.77 16.53; N17 2.01 3.54 16.51; N20 5.15 5.32 16.57; H119 7.25 1.99 19.06; H125 3.96 3.46 18.86; Mg127 4.23 3.42 20.57; C128 4.12 7.14 19.76; C129 5.28 6.54 20.36; C130 4.86 5.57 21.27; C131 3.41 5.55 21.27; C132 2.97 6.50 20.36; H133 4.11 8.21 19.54; H134 6.30 6.85 20.19; H135 5.51 5.08 21.98; H136 2.77 5.01 21.95; H137 1.94 6.77 20.17; C138 4.13 0.32 20.16; C139 5.29 0.83 20.79; C140 4.89 1.68 21.83; C141 3.44 1.72 21.84; C142 3.00 0.88 20.80; H143 4.11 -0.57 19.54; H144 6.31 0.56 20.56; H145 5.54 2.09 22.60; H146 2.82 2.16 22.60; H147 1.97 0.67 20.56", "saddle 3": "In1 4.09 0.00 17.31; In6 4.06 3.55 17.42; In10 4.09 7.07 16.88; N16 5.08 1.78 16.59; N17 2.05 3.54 16.58; N20 5.15 5.28 16.56; H119 6.89 2.23 19.06; H125 3.87 4.53 19.25; Mg127 5.17 2.95 20.05; C128 3.69 5.61 20.28; C129 5.09 5.84 20.47; C130 5.55 4.94 21.42; C131 4.40 4.23 21.95; C132 3.27 4.67 21.28; H133 3.01 6.28 19.76; H134 5.70 6.54 19.92; H135 6.56 4.88 21.79; H136 4.42 3.53 22.77; H137 2.26 4.31 21.40; C138 4.17 -0.43 19.65; C139 5.34 0.05 20.32; C140 4.95 1.01 21.25; C141 3.51 1.13 21.19; C142 3.04 0.25 20.25; H143 4.11 -1.49 19.38; H144 6.35 -0.32 20.18; H145 5.60 1.44 22.01; H146 2.90 1.78 21.81; H147 2.01 0.07 20.01", "the path's end": "In1 4.09 0.01 17.27; In6 4.05 3.52 17.49; In10 4.08 7.08 16.85; N16 5.10 1.76 16.55; N17 2.05 3.54 16.58; N20 5.12 5.27 16.56; H119 7.01 2.13 19.06; H125 2.93 4.51 21.34; Mg127 5.24 2.66 19.84; C128 3.78 4.95 21.87; C129 5.06 4.94 21.08; C130 6.03 4.33 21.82; C131 5.45 3.89 23.08; C132 4.15 4.23 23.13; H133 3.48 5.99 22.06; H134 5.21 5.47 20.15; H135 7.07 4.26 21.54; H136 6.00 3.36 23.86; H137 3.46 4.03 23.93; C138 4.08 -0.37 19.71; C139 5.30 -0.01 20.36; C140 5.02 0.97 21.31; C141 3.61 1.26 21.25; C142 3.04 0.43 20.30; H143 3.91 -1.39 19.37; H144 6.26 -0.49 20.20; H145 5.72 1.36 22.05; H146 3.08 1.96 21.88; H147 1.99 0.37 20.06"}, "run_times": ["relaxations with the learned potential PET-MAD and D3(BJ) (126 atoms): 32 s on 8 vCPUs (Intel Xeon).", "search for the step's paths with the learned potential PET-MAD and D3(BJ) (147 atoms): 4,740 s on 16 vCPUs (AMD EPYC).", "r²SCAN+rVV10 relaxation in our DFT code, with the learned potential PET-MAD choosing the steps, 5 runs (126 to 147 atoms): 99 to 462 s each on 16 vCPUs (AMD EPYC, Intel Xeon).", "r²SCAN+rVV10 single point in our DFT code, with a search for lower electronic states, 13 runs (126 to 147 atoms): 208 to 962 s each on 16 vCPUs (AMD EPYC, AMD EPYC 9755, AMD EPYC 9R45, Intel Xeon, Intel Xeon 6975P-C).", "r²SCAN+rVV10 relaxation of a molecule in our DFT code, with the learned potential PET-MAD choosing the steps, 2 runs (11 to 21 atoms): 51 to 121 s each on 8 vCPUs (AMD EPYC, Intel Xeon).", "r²SCAN+rVV10 single point of a molecule in our DFT code, with a search for lower electronic states, 2 runs (11 to 21 atoms): 54 to 126 s each on 8 vCPUs (AMD EPYC, Intel Xeon).", "r²SCAN+rVV10 search for saddles and their ends in our DFT code, with the learned potential PET-MAD choosing the steps, 3 runs (147 atoms): 6,493 to 21,081 s each on 16 vCPUs (AMD EPYC, AMD EPYC 9755, Intel Xeon).", "rev-vdW-DF2 single point of a molecule in our DFT code, with a search for lower electronic states, 2 runs (11 to 21 atoms): 33 to 57 s each on 8 vCPUs (AMD EPYC, Intel Xeon).", "RPBE single point of a molecule in our DFT code, with a search for lower electronic states, 2 runs (11 to 21 atoms): 18 to 32 s each on 8 vCPUs (AMD EPYC, Intel Xeon).", "HSE06-D3(BJ) single point of a molecule in our DFT code, with a search for lower electronic states (21 atoms): 14 s on one H200.", "HSE06-D3(BJ) single point of a molecule in our DFT code, with a search for lower electronic states (11 atoms): 67 s on 8 vCPUs (Intel Xeon).", "rev-vdW-DF2 single point in our DFT code, with a search for lower electronic states (126 atoms): 365 s on 16 vCPUs (Intel Xeon).", "RPBE single point in our DFT code, with a search for lower electronic states (126 atoms): 117 s on 16 vCPUs (AMD EPYC).", "HSE06-D3(BJ) single point in our DFT code, with a search for lower electronic states (126 atoms): 39 s on one H100.", "rev-vdW-DF2 single points on 7 structures in our DFT code, with a search for lower electronic states (147 atoms): 1,839 s on 16 vCPUs (AMD EPYC).", "RPBE single points on 7 structures in our DFT code, with a search for lower electronic states (147 atoms): 2,861 s on 16 vCPUs (Intel Xeon).", "HSE06-D3(BJ) single points on 7 structures in our DFT code, with a search for lower electronic states (147 atoms): 250 s on one H100.", "r²SCAN+rVV10 force constants by finite differences in our DFT code, 8 runs (126 to 147 atoms): 677 to 9,040 s each on 16 vCPUs (AMD EPYC, Intel Xeon, Intel Xeon 6975P-C).", "r²SCAN+rVV10 force constants by finite differences in our DFT code, 2 runs (11 to 21 atoms): 352 to 717 s each on 8 vCPUs (AMD EPYC, Intel Xeon)."]}